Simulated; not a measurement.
{"formula": "La2ZnO4", "space_group": "Pnma", "property": "phonon spectrum", "method": {"name": "harmonic phonons by finite displacements in r²SCAN", "program": "The DFT code for the forces and phonopy 4.13 for the interpolation, with our own scripts for the force constants and sums", "known_error": "In our tests of r²SCAN on insulators without moments, the highest optical frequency at Γ, without any longitudinal shift, was typically 1.3% from the measured one (91 crystals) and the entropy at 298 K 1.2% (62), with nine in ten within about 6 and 4%, but one soft polar mode was 30% too low."}, "notes": ["The force constants are from frozen waves at 12 distinct wavevectors, on a superlattice that is at least 15 Å across.", "The LO–TO splitting is from Born charges and ε∞ found by perturbation theory with r²SCAN.", "The optical frequencies at Γ are without the shift of the longitudinal modes.", "The sums over the modes are given whether or not the crystal survives to each temperature, and leave out anharmonicity and thermal expansion.", "An instability between the calculated wavevectors could be missed, as could a weak one to a uniform strain.", "The Debye temperature is that of a Debye spectrum with the same mean frequency, and can lie far from the usual one, which rests on the sound waves.", "The dispersion's lines are in the reciprocal axes of the conventional cell, and run from Γ up to the wave that doubles the primitive cell. A point with * is interpolated, which is least sure for the lowest branches, and can make a real mode imaginary. At ζ = 0 the longitudinal modes have their shift for that direction.", "Wavevectors q are in the reciprocal axes of the conventional cell.", "The remaining notes are on the crystal's structure and ground state.", "The gap in r²SCAN is typically 20 to 30% too narrow, by our tests."], "structure": {"cell": {"a": 11.389, "b": 3.835, "c": 11.044}, "sites": [["La", "4c", 0.0972, 0.25, 0.1935], ["La", "4c", 0.113, 0.25, 0.5931], ["Zn", "4c", 0.1896, 0.25, 0.8838], ["O", "4c", 0.0177, 0.25, 0.3932], ["O", "4c", 0.0339, 0.25, 0.8268], ["O", "4c", 0.2535, 0.25, 0.0368], ["O", "4c", 0.2799, 0.25, 0.7403]], "relaxed_in": "r²SCAN", "starting_structure": "a calculated one from the Materials Project"}, "values": {"has_imaginary_modes": false, "highest_frequency_cm-1": 673, "optical_frequencies_at_gamma_cm-1": [50, 56, 67, 68, 74, 75, 76, 86, 89, 92, 95, 96, 97, 98, 104, 111, 111, 112, 120, 121, 123, 143, 147, 149, 152, 158, 162, 179, 181, 188, 197, 205, 206, 207, 213, 220, 221, 229, 230, 231, 233, 244, 251, 259, 263, 267, 272, 277, 287, 296, 298, 299, 300, 305, 306, 306, 309, 314, 318, 322, 326, 326, 389, 402, 405, 437, 437, 462, 469, 493, 497, 571, 597, 607, 613, 621, 634, 635, 635, 638, 662], "highest_longitudinal_frequency_at_gamma_cm-1": 673, "frequencies_at_zone_boundary_cm-1": {"q = (0, 0, 1/2)": [32, 32, 41, 41, 54, 54, 71, 71, 79, 79, 90, 90, 95, 95, 96, 96, 97, 97, 104, 104, 119, 119, 125, 125, 143, 143, 158, 158, 164, 164, 181, 181, 190, 190, 206, 206, 216, 216, 225, 225, 226, 226, 235, 235, 250, 250, 258, 258, 272, 272, 293, 293, 294, 294, 302, 302, 305, 305, 314, 314, 316, 316, 326, 326, 373, 373, 419, 419, 446, 446, 465, 465, 496, 496, 602, 602, 611, 611, 633, 633, 636, 636, 659, 659], "q = (1/2, 0, 0)": [38, 38, 41, 41, 62, 62, 67, 67, 70, 70, 85, 85, 88, 88, 104, 104, 105, 105, 106, 106, 116, 116, 122, 122, 136, 136, 151, 151, 168, 168, 178, 178, 198, 198, 207, 207, 209, 209, 220, 220, 233, 233, 234, 234, 254, 254, 263, 263, 263, 263, 296, 296, 300, 300, 304, 304, 306, 306, 310, 310, 319, 319, 326, 326, 380, 380, 414, 414, 436, 436, 466, 466, 535, 535, 591, 591, 605, 605, 630, 630, 635, 635, 660, 660], "q = (1/2, 0, 1/2)": [40, 40, 42, 42, 56, 56, 58, 58, 71, 71, 93, 93, 101, 101, 101, 101, 106, 106, 115, 115, 116, 116, 122, 122, 137, 137, 147, 147, 163, 163, 170, 170, 200, 200, 208, 208, 215, 215, 223, 223, 230, 230, 233, 233, 256, 256, 260, 260, 272, 272, 291, 291, 301, 301, 306, 306, 307, 307, 308, 308, 309, 309, 326, 326, 376, 376, 416, 416, 438, 438, 465, 465, 535, 535, 568, 568, 626, 626, 629, 629, 635, 635, 658, 658], "q = (0, 1/2, 0)": [69, 69, 76, 76, 84, 84, 96, 96, 108, 108, 112, 112, 117, 117, 118, 118, 122, 122, 127, 127, 129, 129, 138, 138, 143, 143, 145, 145, 181, 181, 189, 189, 193, 193, 203, 203, 216, 216, 221, 221, 246, 246, 252, 252, 253, 253, 264, 264, 274, 274, 286, 286, 291, 291, 294, 294, 316, 316, 320, 320, 325, 325, 330, 330, 441, 441, 447, 447, 475, 475, 478, 478, 504, 504, 517, 517, 589, 589, 593, 593, 609, 609, 613, 613], "q = (0, 1/2, 1/2)": [70, 70, 86, 86, 88, 88, 95, 95, 109, 109, 110, 110, 115, 115, 118, 118, 121, 121, 130, 130, 132, 132, 134, 134, 143, 143, 144, 144, 175, 175, 190, 190, 194, 194, 199, 199, 212, 212, 224, 224, 246, 246, 253, 253, 261, 261, 265, 265, 273, 273, 282, 282, 289, 289, 304, 304, 305, 305, 320, 320, 325, 325, 331, 331, 436, 436, 450, 450, 475, 475, 481, 481, 504, 504, 517, 517, 589, 589, 593, 593, 609, 609, 612, 612], "q = (1/2, 1/2, 0)": [73, 73, 73, 73, 89, 89, 89, 89, 113, 113, 113, 113, 120, 120, 120, 120, 123, 123, 123, 123, 130, 130, 130, 130, 143, 143, 143, 143, 186, 186, 186, 186, 197, 197, 197, 197, 219, 219, 219, 219, 248, 248, 248, 248, 261, 261, 261, 261, 278, 278, 278, 278, 296, 296, 296, 296, 312, 312, 312, 312, 329, 329, 329, 329, 446, 446, 446, 446, 476, 476, 476, 476, 510, 510, 510, 510, 591, 591, 591, 591, 611, 611, 611, 611], "q = (1/2, 1/2, 1/2)": [75, 75, 75, 75, 94, 94, 94, 94, 112, 112, 112, 112, 116, 116, 116, 116, 123, 123, 123, 123, 134, 134, 134, 134, 143, 143, 143, 143, 179, 179, 179, 179, 196, 196, 196, 196, 222, 222, 222, 222, 252, 252, 252, 252, 262, 262, 262, 262, 274, 274, 274, 274, 295, 295, 295, 295, 317, 317, 317, 317, 325, 325, 325, 325, 444, 444, 444, 444, 478, 478, 478, 478, 510, 510, 510, 510, 591, 591, 591, 591, 611, 611, 611, 611]}, "dispersion_cm-1": {"(ζ, 0, 0)": {"ζ = 0": [0, 0, 0, 50, 56, 67, 68, 74, 75, 76, 86, 89, 92, 95, 96, 97, 98, 104, 111, 111, 112, 120, 121, 123, 143, 147, 149, 152, 158, 162, 179, 181, 189, 202, 205, 206, 207, 213, 220, 221, 229, 230, 231, 233, 244, 259, 263, 267, 272, 277, 287, 294, 297, 298, 299, 305, 306, 306, 309, 314, 318, 322, 326, 326, 373, 389, 405, 419, 437, 447, 462, 469, 493, 571, 583, 597, 607, 613, 621, 634, 635, 635, 638, 673], "ζ = 1/4*": [19, 22, 40, 52, 56, 57, 65, 68, 72, 77, 83, 83, 93, 96, 97, 102, 105, 108, 109, 111, 112, 120, 120, 124, 128, 142, 151, 151, 158, 176, 179, 182, 183, 201, 206, 208, 209, 211, 220, 221, 231, 231, 232, 234, 247, 259, 262, 262, 268, 271, 293, 293, 299, 301, 301, 303, 306, 307, 307, 316, 316, 321, 326, 326, 375, 386, 408, 418, 436, 440, 464, 468, 507, 560, 585, 597, 605, 607, 625, 633, 634, 637, 646, 669], "ζ = 1/2": [38, 38, 41, 41, 62, 62, 67, 67, 70, 70, 85, 85, 88, 88, 104, 104, 105, 105, 106, 106, 116, 116, 122, 122, 136, 136, 151, 151, 168, 168, 178, 178, 198, 198, 207, 207, 209, 209, 220, 220, 233, 233, 234, 234, 254, 254, 263, 263, 263, 263, 296, 296, 300, 300, 304, 304, 306, 306, 310, 310, 319, 319, 326, 326, 380, 380, 414, 414, 436, 436, 466, 466, 535, 535, 591, 591, 605, 605, 630, 630, 635, 635, 660, 660]}, "(0, ζ, 0)": {"ζ = 0": [0, 0, 0, 50, 56, 67, 68, 74, 75, 76, 86, 89, 92, 95, 96, 97, 99, 104, 111, 112, 113, 120, 121, 123, 143, 147, 149, 152, 158, 162, 179, 181, 188, 197, 205, 206, 207, 213, 220, 221, 229, 230, 233, 244, 245, 251, 259, 263, 272, 277, 287, 297, 298, 299, 300, 305, 306, 306, 309, 314, 318, 322, 326, 326, 389, 402, 405, 437, 437, 462, 469, 487, 493, 497, 571, 597, 607, 613, 621, 634, 635, 635, 638, 662], "ζ = 1/4": [44, 59, 61, 73, 79, 84, 85, 89, 92, 95, 97, 97, 100, 105, 111, 114, 117, 119, 127, 127, 128, 137, 139, 141, 146, 154, 160, 163, 168, 174, 174, 178, 183, 185, 186, 197, 198, 204, 215, 218, 235, 239, 243, 252, 255, 263, 264, 264, 273, 274, 281, 290, 294, 296, 299, 306, 310, 311, 311, 319, 320, 328, 337, 338, 398, 426, 431, 441, 449, 470, 473, 479, 499, 501, 554, 566, 596, 597, 604, 616, 621, 621, 626, 633], "ζ = 1/2": [69, 69, 76, 76, 84, 84, 96, 96, 108, 108, 112, 112, 117, 117, 118, 118, 122, 122, 127, 127, 129, 129, 138, 138, 143, 143, 145, 145, 181, 181, 189, 189, 193, 193, 203, 203, 216, 216, 221, 221, 246, 246, 252, 252, 253, 253, 264, 264, 274, 274, 286, 286, 291, 291, 294, 294, 316, 316, 320, 320, 325, 325, 330, 330, 441, 441, 447, 447, 475, 475, 478, 478, 504, 504, 517, 517, 589, 589, 593, 593, 609, 609, 613, 613]}, "(0, 0, ζ)": {"ζ = 0": [0, 0, 0, 50, 56, 67, 68, 74, 75, 76, 86, 89, 92, 95, 96, 97, 98, 104, 111, 111, 112, 120, 121, 125, 143, 147, 149, 156, 158, 171, 181, 188, 197, 197, 205, 206, 207, 213, 220, 221, 229, 230, 231, 233, 244, 251, 259, 267, 272, 277, 284, 287, 297, 298, 299, 300, 305, 306, 309, 314, 318, 322, 326, 326, 362, 402, 405, 419, 437, 455, 462, 469, 493, 497, 597, 607, 609, 613, 631, 634, 635, 638, 654, 662], "ζ = 1/4*": [16, 22, 32, 47, 52, 63, 69, 71, 73, 82, 87, 91, 93, 96, 96, 97, 97, 104, 106, 107, 116, 120, 121, 126, 144, 145, 148, 159, 161, 167, 180, 189, 192, 193, 201, 211, 212, 214, 222, 223, 228, 230, 232, 235, 246, 253, 255, 265, 269, 276, 289, 290, 297, 298, 299, 300, 304, 307, 311, 314, 317, 320, 326, 326, 364, 388, 414, 419, 440, 452, 463, 468, 494, 497, 598, 605, 609, 612, 631, 634, 635, 637, 656, 661], "ζ = 1/2": [32, 32, 41, 41, 54, 54, 71, 71, 79, 79, 90, 90, 95, 95, 96, 96, 97, 97, 104, 104, 119, 119, 125, 125, 143, 143, 158, 158, 164, 164, 181, 181, 190, 190, 206, 206, 216, 216, 225, 225, 226, 226, 235, 235, 250, 250, 258, 258, 272, 272, 293, 293, 294, 294, 302, 302, 305, 305, 314, 314, 316, 316, 326, 326, 373, 373, 419, 419, 446, 446, 465, 465, 496, 496, 602, 602, 611, 611, 633, 633, 636, 636, 659, 659]}}, "density_of_states": {"bin_width_cm-1": 40, "percent_of_modes": [1, 7, 14, 12, 9, 8, 10, 12, 4, 1, 3, 5, 2, 2, 3, 7, 1]}, "mean_frequency_cm-1": 271, "mean_frequency_by_element_cm-1": {"La": 137, "Zn": 182, "O": 361}, "debye_temperature_of_the_mean_frequency_K": 520, "widest_gap_cm-1": 22, "branch_groups": [{"branches": 64, "range_cm-1": [0, 340], "kinetic_energy_percent": {"O": 46, "La": 37, "Zn": 17}}, {"branches": 8, "range_cm-1": [362, 487], "kinetic_energy_percent": {"O": 95}}, {"branches": 12, "range_cm-1": [493, 673], "kinetic_energy_percent": {"O": 90}}], "zero_point_energy_meV_per_atom": 50.4, "vibrational_free_energy_meV_per_atom": {"50 K": 50, "100 K": 48, "200 K": 34, "298 K": 12, "600 K": -95, "1000 K": -295}, "vibrational_entropy_J_per_K_mol_atoms": {"50 K": 2.3, "100 K": 7.6, "200 K": 17.7, "298 K": 25.6, "600 K": 41.4, "1000 K": 53.8}, "isochoric_heat_capacity_J_per_K_mol_atoms": {"50 K": 4.7, "100 K": 11.0, "200 K": 18.0, "298 K": 21.1, "600 K": 23.8, "1000 K": 24.5}, "isochoric_specific_heat_at_298_K_J_per_g_K": 0.362, "mean_on_site_force_constant_N_per_m": {"La": 191, "Zn": 207, "O": 144}, "rms_displacement_along_one_axis_at_298_K_Å": {"La": 0.076, "Zn": 0.096, "O": 0.095}, "rms_displacement_along_one_axis_at_0_K_Å": {"La": 0.033, "Zn": 0.045, "O": 0.061}, "rms_displacement_by_axis_at_298_K_Å": {"La": {"a": 0.073, "b": 0.07, "c": 0.085}, "Zn": {"a": 0.09, "b": 0.114, "c": 0.08}, "O": {"a": 0.089, "b": 0.095, "c": 0.101}}}, "ground_state": {"method": "r²SCAN", "program": "dft", "energy_above_hull_meV_per_atom": 37, "magnetic_order": "none"}, "notes_on_the_results": {"notes": ["The zone's boundary is listed only where a wave doubles the cell. The softest mode there has 71% of its kinetic energy on La, 15% on O and 13% on Zn, and moves the atoms mostly along b."]}, "run_times": {"this_property": ["r²SCAN single point (28 atoms, 32 k-points): 24 s on 4 vCPUs (AMD EPYC).", "r²SCAN single point, 114 runs: from 19 s (28 atoms, 32 k-points) to 61 s (56 atoms, 16 k-points) on 16 vCPUs (AMD EPYC), summing to 72 min.", "r²SCAN single point, 44 runs (112 atoms): from 45 s (2×2×2 k-mesh) to 4.0 min (8 k-points) on 16 vCPUs, summing to 68 min.", "r²SCAN DFPT permittivity and Born charges with their ground state (28 atoms, 20 k-points, further k-points of its own for the field's response): 2.1 min on 4 vCPUs (Intel Xeon 6975P-C).", "phonopy, phonon spectrum and thermal properties from given force constants (28 atoms): 5 s on 4 vCPUs (AMD EPYC).", "phonopy, phonon density of states from given force constants (28 atoms): 3 s on 4 vCPUs (AMD EPYC).", "phonopy, phonon dispersion from given force constants (28 atoms): 2 s on 4 vCPUs (AMD EPYC).", "Together these used 37 vCPU-hours."]}}